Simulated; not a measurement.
{"formula": "La12Al5Sn", "space_group": "Immm", "property": "Bader charges", "method": {"name": "r²SCAN, with Bader's analysis of the density", "program": "our DFT code", "known_error": "In our tests on over 100 crystals, our DFT code's and VASP's mean charges of an element differed by 0.01 e in the median, and by about 0.3 e at most, in perchlorates, where our DFT code's match a calculation with all the electrons."}, "notes": ["Sites are numbered by element in the order of the structure's list, and are given only where an element's atoms differ by 0.05 e or more.", "A Bader charge is not an oxidation state: in a salt it's usually smaller, and in an alloy it also counts how the atoms share the space.", "Our own script averages the atoms' charges, and gives any maximum of the density on a bond between two like atoms of a non-metal or metalloid to those atoms.", "Electrons between the atoms, as in an electride, count as an atom's unless the density has a maximum there.", "The values leave out spin–orbit coupling."], "caution": "The crystal's structure or ground state is in some doubt; see the notes after the results.", "values": {"mean_charges_e": {"La": 0.8, "Al": -1.5, "Sn": -2.07}, "charges_of_unlike_sites_e": {"La1": 0.8, "La2": 0.69, "La3": 0.9, "Al1": -1.76, "Al2": -1.39, "Al3": -1.49}, "mean_basin_volumes_Å3": {"La": 31.4, "Al": 33.1, "Sn": 49.2}}, "structure": {"cell": {"a": 10.253, "b": 10.289, "c": 11.209}, "sites": [["La", "8l", 0, 0.2884, 0.3221], ["La", "8m", 0.1985, 0, 0.2395], ["La", "8n", 0.1796, 0.2703, 0], ["Al", "2a", 0, 0, 0], ["Al", "4e", 0.3645, 0, 0], ["Al", "4j", 0.5, 0, 0.382], ["Sn", "2c", 0.5, 0.5, 0]], "relaxed_in": "r²SCAN", "starting_structure": "a calculated one from the Alexandria database"}, "ground_state": {"method": "r²SCAN", "program": "our DFT code", "energy_above_hull_meV_per_atom": 64, "magnetic_order": "ferromagnetic", "kind_of_order_is_decided_in_this_method": false}, "notes_on_the_results": {"notes": ["The remaining notes are on the crystal's structure and ground state.", "The magnetic order is undecided, since the lowest states are too close to rank with confidence. DFT often gives a metal weak moments that the real one lacks, so this one's may not be real."]}, "run_times": {"this_property": ["Our DFT code, r²SCAN single point with Bader charges (18 atoms, 192 k-points, spin-polarised): 2.1 min on 16 vCPUs (AMD EPYC)."]}}